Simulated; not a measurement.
{"formula": "Lu(TeO3)F", "space_group": "P2_1/m", "property": "electric field gradients and quadrupole couplings", "method": {"name": "r²SCAN", "program": "dft", "known_error": "In our tests on 74 crystals, 83 quadrupole couplings of various elements lay typically 10% from the measured ones, and within 25% four times in five, though small ones can be far off."}, "notes": ["The gradients are for atoms at rest. Vzz is the tensor's principal value of largest size. A coupling is the size of eQVzz/h, for the isotope's tabulated quadrupole moment Q (Stone, IAEA, INDC(NDS)-0833, 2021). A site's number counts its element's sites in the structure's order.", "Spin–orbit coupling is left out, which can move the gradients at and beside Lu and Te. In our tests it moved some heavy elements' by next to nothing, and Bi's in Bi₂Se₃ by over half.", "The remaining notes are on the crystal's structure and ground state.", "The gap in r²SCAN is typically 20 to 30% too narrow, by our tests."], "structure": {"cell": {"a": 4.324, "b": 6.961, "c": 6.717, "beta": 92.51}, "sites": [["Lu", "2e", 0.0379, 0.25, 0.1181], ["Te", "2e", 0.7915, 0.25, 0.6449], ["O", "2e", 0.0777, 0.25, 0.4495], ["O", "4f", 0.038, 0.5666, 0.1767], ["F", "2e", 0.5353, 0.25, 0.1192]], "relaxed_in": "r²SCAN", "starting_structure": "a calculated one, made by putting other elements into a structure from the Materials Project or the Crystallography Open Database and relaxing it with the learned potential PET-OMat"}, "values": {"sites": {"Lu": {"Vzz_1e21_V_per_m2": 7.69, "asymmetry": 0.72, "isotope": "175Lu", "quadrupole_coupling_size_MHz": 649, "highest_NQR_line_MHz": 131}, "Te": {"Vzz_1e21_V_per_m2": -43.9, "asymmetry": 0.25}, "O1": {"Vzz_1e21_V_per_m2": 10.3, "asymmetry": 0.15, "Vzz_axis": "towards a neighbouring Te", "isotope": "17O", "quadrupole_coupling_size_MHz": 6.36, "highest_NQR_line_MHz": 1.9}, "O2": {"Vzz_1e21_V_per_m2": 10.2, "asymmetry": 0.1, "Vzz_axis": "towards a neighbouring Te", "isotope": "17O", "quadrupole_coupling_size_MHz": 6.32, "highest_NQR_line_MHz": 1.89}, "F": {"Vzz_1e21_V_per_m2": 4.4, "asymmetry": 0.33}}}, "ground_state": {"method": "r²SCAN", "program": "dft", "energy_above_hull_meV_per_atom": 18, "magnetic_order": "none"}, "notes_on_the_results": {"notes": ["By Löwdin's projections, O1's p orbital along the axis of Vzz holds 1.48 electrons, and the two across it 1.78 each on average; O2's p orbital along the axis of Vzz holds 1.48 electrons, and the two across it 1.78 each on average. These counts move charge from anions to cations, so they compare only between sites with like neighbours, and to about 0.03 electron. In our tests such counts followed large changes of a gradient, but not always those of about 10%."]}, "run_times": {"this_property": ["r²SCAN single point with electric field gradients (12 atoms, 192 k-points): 17 s on 4 vCPUs (Intel Xeon).", "r²SCAN single point (12 atoms, 192 k-points): 47 s on 4 vCPUs (Intel Xeon).", "Together these used 4.3 vCPU-minutes."]}}